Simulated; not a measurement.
{"material": "HfO2 with V on 6.25% of the cation sites and N on 3.12% of the anion sites, stress-free", "wanted": "its permittivity, stiffness and piezoelectric constants", "series": ["Fluorite oxides with 2 V on cation sites and 2 N on anion sites, in a cell of 32 formula units, stress-free: the host changes", "HfO2 with 2 X on cation sites and 2 N on anion sites, in a cell of 32 formula units, stress-free: the element X changes", "HfO2 with n V on cation sites and n N on anion sites, in a cell of 32 formula units, stress-free: the number n changes"], "method": "Plane-wave PAW DFT in our DFT code, at 0 K, in a neutral periodic cell of 32 formula units, Hf30V2O62N2, with a smooth cutoff centred at 570 eV (510 in HSE06). Structures were searched with the learned potential PET-MAD, and relaxed on the forces of r²SCAN+rVV10. The cations are in one fixed quasi-random arrangement. Vacancies and guest anions are on the lowest sites that a search of each stress-free phase found. The search for the tetragonal phase leans against forms in which Hf and Zr lose their eighth bond, so such a form can lie lower. The cell's edges are relaxed and its angles held, but for the monoclinic one. Values in r²SCAN, PBEsol, LDA and HSE06 are each relaxed again in that functional, on its own lattice. Gaps are between the last filled and the first empty level on four k-points that include Γ, after a search for lower electronic states. Optical permittivities and Born charges are by perturbation theory, on k-points that our DFT code refines. The ions' harmonic response, the stiffness and the Berry phases are by finite differences on the k-point (¼, ¼, ¼), and in HSE06 on those four points.", "definitions": "Permittivities are relative and at fixed strain, stiffnesses are at fixed field, and piezoelectric constants are the proper ones. All are those of one domain, with no part from moving walls, hopping defects or a change of phase. Axes 1, 2 and 3 are x, y and z, which lie along or near each cell's a, b and c. In the polar phase a is the long axis, and c points along the polarisation as counted from the fluorite structure. The tetragonal phase has a cell like the fluorite's, and its fourfold axis is that of its largest shift, which is usually a. d33f is along c, with the plane across it clamped. A mean is a third of the trace. The effective polar frequency is that at which one vibration with all the Born charges' strength would give the ions' part of the permittivity. The shifts are means along axis 3, for a field or a strain along it, and linearity is tested only there. Coordinations are Hoppe's effective ones.", "known_errors": ["Mean errors of r²SCAN+rVV10 against measurements at room temperature, with marks that were set beforehand: monoclinic and polar fluorites' static permittivity, 17% on 4 values (mark 25%); bulk yttria-stabilised zirconia's static permittivity, 21% on 4 values (mark 20%) and 44% on 1 change with doping, which misses; doped tetragonal and cubic films' static permittivity, 41% on 6 values (mark 25%), which misses; yttria-stabilised zirconia's optical permittivity, 9% on 1 value (mark 10%).", "For HfO2 and its alloys alone, the sizes were off by these amounts: static permittivity −31 to +145% (8 values).", "For ZrO2 and its alloys alone, the sizes were off by these amounts: static permittivity −11 to +27% (6 values); optical permittivity +9% (1 value).", "Laboratories differ by up to about half on these permittivities. Stiffnesses, piezoelectric constants, strained films and uncompensated vacancies weren't checked against measurements.", "Against denser k-meshes, in one or two doped cells, the semilocal permittivities, stiffnesses and e33 moved by 0.2% at most, and the shears' e by under 2%, but the one k-point splits tetragonal HfO2's two equal principal values by up to 6%.", "In 16 polar cells VASP, along our DFT code's patterns of shifts, differed on average by 2.9% in the ions' part of ε33, 3.7% in e33 and 0.6% in C33.", "In 3 doped hafnias, the standard deviation between two or three quasi-random arrangements was 0 to 2% in the monoclinic phase's mean static permittivity, 1 to 5% in the polar one's, 18 to 39% in the tetragonal one's and 7 to 43% in e33.", "In 5 doped zirconias, the standard deviation between two or three quasi-random arrangements was 0 to 1% in the monoclinic phase's mean static permittivity, 1 to 10% in the polar one's, 2 to 7% in the tetragonal one's and 3 to 32% in e33."], "doubts": ["Some of these results are doubtful; see the notes after them."], "phases": {"polar orthorhombic (Pca2₁)": {"mean_static_permittivity": {"r²SCAN+rVV10": 23.0, "r²SCAN": 23.7, "PBEsol": 24.9, "LDA": 23.3, "HSE06": 22.6}, "static_permittivity_11_22_33": {"r²SCAN+rVV10": [20.2, 24.3, 24.7], "r²SCAN": [20.6, 25.3, 25.3], "PBEsol": [22.0, 26.6, 26.1], "LDA": [20.5, 25.3, 24.1], "HSE06": [19.6, 23.8, 24.4]}, "mean_optical_permittivity": {"r²SCAN+rVV10": 4.95, "r²SCAN": 4.91, "PBEsol": 5.4, "LDA": 5.45, "HSE06": 4.55}, "e33_C_per_m2": {"r²SCAN+rVV10": -1.71, "r²SCAN": -1.49, "PBEsol": -1.78, "LDA": -1.92, "HSE06": -1.43}, "e31_C_per_m2": {"r²SCAN+rVV10": -2.75, "r²SCAN": -2.87, "PBEsol": -2.87, "LDA": -2.36, "HSE06": -2.79}, "e32_C_per_m2": {"r²SCAN+rVV10": -2.0, "r²SCAN": -1.82, "PBEsol": -2.08, "LDA": -1.93, "HSE06": -1.66}, "e15_C_per_m2": {"r²SCAN+rVV10": -0.51, "r²SCAN": -0.54, "PBEsol": -0.57, "LDA": -0.44, "HSE06": -0.56}, "e24_C_per_m2": {"r²SCAN+rVV10": 0.56, "r²SCAN": 0.59, "PBEsol": 0.55, "LDA": 0.66, "HSE06": 0.51}, "d33_pm_per_V": {"r²SCAN+rVV10": -2.1, "r²SCAN": -1.4, "PBEsol": -2.3, "LDA": -3.0, "HSE06": -1.5}, "d31_pm_per_V": {"r²SCAN+rVV10": -7.4, "r²SCAN": -8.6, "PBEsol": -8.5, "LDA": -4.8, "HSE06": -8.6}, "d32_pm_per_V": {"r²SCAN+rVV10": -2.4, "r²SCAN": -1.8, "PBEsol": -2.7, "LDA": -2.3, "HSE06": -1.2}, "d15_pm_per_V": {"r²SCAN+rVV10": -6.5, "r²SCAN": -7.3, "PBEsol": -8.4, "LDA": -5.2, "HSE06": -7.8}, "d24_pm_per_V": {"r²SCAN+rVV10": 6.1, "r²SCAN": 6.7, "PBEsol": 6.3, "LDA": 7.1, "HSE06": 5.7}, "d33f_pm_per_V": {"r²SCAN+rVV10": -4.51, "r²SCAN": -3.83, "PBEsol": -5.02, "LDA": -5.07, "HSE06": -3.64}, "C11_C22_C33_GPa": {"r²SCAN+rVV10": [323, 387, 388], "r²SCAN": [302, 391, 392], "PBEsol": [301, 364, 367], "LDA": [371, 396, 384], "HSE06": [297, 397, 395]}, "C23_C13_C12_GPa": {"r²SCAN+rVV10": [119, 87, 116], "r²SCAN": [125, 85, 113], "PBEsol": [112, 82, 107], "LDA": [125, 106, 142], "HSE06": [126, 81, 114]}, "C44_C55_C66_GPa": {"r²SCAN+rVV10": [90, 81, 127], "r²SCAN": [89, 75, 121], "PBEsol": [81, 72, 119], "LDA": [90, 88, 134], "HSE06": [91, 74, 119]}, "Hill_bulk_and_shear_moduli_GPa": {"r²SCAN+rVV10": [192, 109], "r²SCAN": [190, 105], "PBEsol": [179, 100], "LDA": [210, 112], "HSE06": [189, 105]}, "gap_eV": {"r²SCAN+rVV10": 2.31, "r²SCAN": 2.34, "PBEsol": 1.98, "LDA": 2.1, "HSE06": 3.88}, "lattice_constants_A": {"r²SCAN+rVV10": [5.242, 4.999, 5.035], "r²SCAN": [5.265, 5.013, 5.051], "PBEsol": [5.237, 5.0, 5.032], "LDA": [5.175, 4.956, 4.984], "HSE06": [5.266, 5.015, 5.055]}, "what_explains_them_in_r²SCAN+rVV10": {"volume_per_cation_site_A3": 32.99, "density_g_per_cm3": 10.187, "by_element": {"V": {"coordination": 3.8, "bond_A": 1.831, "bader_charge_e": 2.19, "mean_born_charge_e": 4.67, "shift_against_O_pm_per_MV_per_cm": 0.83, "shift_against_O_pm_per_percent_of_strain": -1.69}, "Hf": {"coordination": 6.7, "bond_A": 2.126, "bader_charge_e": 2.73, "mean_born_charge_e": 5.24, "shift_against_O_pm_per_MV_per_cm": 0.78, "shift_against_O_pm_per_percent_of_strain": -1.16}, "O": {"coordination": 3.4, "bond_A": 2.118, "bader_charge_e": -1.35, "mean_born_charge_e": -2.62}, "N": {"coordination": 1.0, "bond_A": 1.642, "bader_charge_e": -1.18, "mean_born_charge_e": -2.26, "shift_against_O_pm_per_MV_per_cm": -0.29, "shift_against_O_pm_per_percent_of_strain": -0.39}}, "largest_shear_stress_that_the_held_shape_leaves_GPa": 0.5, "anions'_mean_polar_shift_A": 0.271, "vacancies'_and_guest_anions'_sites": [{"what": "N", "bonded_sites": ["Hf", "Hf", "V"], "nearest_dopant_A": 2.0}, {"what": "N", "bonded_sites": ["Hf", "Hf", "V"], "nearest_dopant_A": 2.0}], "effective_polar_frequency_per_cm": 301, "ions'_part_of_the_permittivity_33": {"linear": 19.8, "between fields of ±1 MV/cm": 19.8}, "with_the_ions_clamped": {"e33_C_per_m2": 0.65, "C33_GPa": 454}, "ions'_part_of_e33_C_per_m2": {"linear": -2.36, "between strains of ±0.5%": -2.37}}}, "tetragonal (P4₂/nmc)": {"mean_static_permittivity": {"r²SCAN+rVV10": 146.5, "r²SCAN": 46.8, "PBEsol": 46.3, "LDA": 62.5, "HSE06": 41.1}, "static_permittivity's_principal_values": {"r²SCAN+rVV10": [20.9, 51.3, 367.3], "r²SCAN": [20.0, 56.1, 64.4], "PBEsol": [21.6, 55.0, 62.2], "LDA": [22.2, 64.8, 100.5], "HSE06": [20.1, 47.6, 55.8]}, "mean_optical_permittivity": {"r²SCAN+rVV10": 4.97, "r²SCAN": 4.93, "PBEsol": 5.41, "LDA": 5.45, "HSE06": 4.6}, "Hill_bulk_and_shear_moduli_GPa": {"r²SCAN+rVV10": [212, 47]}, "gap_eV": {"r²SCAN+rVV10": 2.89, "r²SCAN": 2.88, "PBEsol": 2.52, "LDA": 2.52, "HSE06": 4.23}, "lattice_constants_A": {"r²SCAN+rVV10": [5.19, 5.045, 5.044], "r²SCAN": [5.214, 5.055, 5.056], "PBEsol": [5.182, 5.044, 5.043], "LDA": [5.121, 5.004, 5.002], "HSE06": [5.212, 5.056, 5.057]}, "share_of_Hf_and_Zr_with_eight_bonds_of_those_that_vacancies_allow": {"r²SCAN+rVV10": 0.73, "r²SCAN": 0.53, "PBEsol": 0.53, "LDA": 0.73, "HSE06": 0.5}, "what_explains_them_in_r²SCAN+rVV10": {"volume_per_cation_site_A3": 33.02, "density_g_per_cm3": 10.179, "by_element": {"V": {"coordination": 4.0, "bond_A": 1.783, "bader_charge_e": 2.22, "mean_born_charge_e": 4.82, "shift_against_O_pm_per_MV_per_cm": -0.43}, "Hf": {"coordination": 6.5, "bond_A": 2.126, "bader_charge_e": 2.73, "mean_born_charge_e": 5.31, "shift_against_O_pm_per_MV_per_cm": 2.6}, "O": {"coordination": 3.1, "bond_A": 2.103, "bader_charge_e": -1.35, "mean_born_charge_e": -2.64}, "N": {"coordination": 1.1, "bond_A": 1.71, "bader_charge_e": -1.35, "mean_born_charge_e": -2.59, "shift_against_O_pm_per_MV_per_cm": 0.59}}, "largest_shear_stress_that_the_held_shape_leaves_GPa": 1.6, "anions'_mean_tetragonal_shift_along_a_b_c_A": [0.31, 0.0, 0.05], "vacancies'_and_guest_anions'_sites": [{"what": "N", "bonded_sites": ["Hf", "Hf", "Hf", "V"], "nearest_dopant_A": 2.1}, {"what": "N", "bonded_sites": ["Hf", "Hf", "Hf", "V"], "nearest_dopant_A": 2.1}], "effective_polar_frequency_per_cm": 109, "ions'_part_of_the_permittivity_33": {"linear": 66.5, "between fields of ±1 MV/cm": 56.9}}}, "monoclinic (P2₁/c)": {"mean_static_permittivity": {"r²SCAN+rVV10": 18.3, "r²SCAN": 18.7, "PBEsol": 19.3, "LDA": 18.5, "HSE06": 17.9}, "static_permittivity's_principal_values": {"r²SCAN+rVV10": [15.5, 19.5, 19.8], "r²SCAN": [16.0, 19.9, 20.2], "PBEsol": [16.4, 20.6, 20.8], "LDA": [15.5, 19.8, 20.2], "HSE06": [15.7, 18.9, 19.2]}, "mean_optical_permittivity": {"r²SCAN+rVV10": 4.79, "r²SCAN": 4.75, "PBEsol": 5.2, "LDA": 5.24, "HSE06": 4.41}, "Hill_bulk_and_shear_moduli_GPa": {"r²SCAN+rVV10": [189, 98]}, "gap_eV": {"r²SCAN+rVV10": 2.55, "r²SCAN": 2.54, "PBEsol": 2.24, "LDA": 2.25, "HSE06": 3.99}, "lattice_constants_A": {"r²SCAN+rVV10": [5.263, 5.088, 5.155], "r²SCAN": [5.296, 5.112, 5.152], "PBEsol": [5.269, 5.094, 5.15], "LDA": [5.21, 5.043, 5.117], "HSE06": [5.302, 5.124, 5.144]}, "what_explains_them_in_r²SCAN+rVV10": {"angles_deg": [90.0, 90.0, 99.3], "volume_per_cation_site_A3": 34.05, "density_g_per_cm3": 9.87, "by_element": {"V": {"coordination": 3.1, "bond_A": 1.771, "bader_charge_e": 2.16, "mean_born_charge_e": 4.45, "shift_against_O_pm_per_MV_per_cm": 0.76}, "Hf": {"coordination": 6.7, "bond_A": 2.125, "bader_charge_e": 2.72, "mean_born_charge_e": 5.19, "shift_against_O_pm_per_MV_per_cm": 0.52}, "O": {"coordination": 3.4, "bond_A": 2.117, "bader_charge_e": -1.35, "mean_born_charge_e": -2.59}, "N": {"coordination": 1.0, "bond_A": 1.618, "bader_charge_e": -1.13, "mean_born_charge_e": -2.07, "shift_against_O_pm_per_MV_per_cm": 0.25}}, "vacancies'_and_guest_anions'_sites": [{"what": "N", "bonded_sites": ["Hf", "Hf", "V"], "nearest_dopant_A": 2.1}, {"what": "N", "bonded_sites": ["Hf", "Hf", "V"], "nearest_dopant_A": 2.1}], "effective_polar_frequency_per_cm": 343, "ions'_part_of_the_permittivity_33": {"linear": 14.6, "between fields of ±1 MV/cm": 14.7}}}}, "changes": {"from": "HfO2, stress-free", "the polar phase's mean static permittivity": {"r²SCAN+rVV10": 2.1, "r²SCAN": 2.1, "PBEsol": 2.6, "LDA": 2.2, "HSE06": 1.8, "methods_agree_on_the_sign": "yes"}, "the polar phase's e33, in C/m²": {"r²SCAN+rVV10": -0.31, "r²SCAN": -0.22, "PBEsol": -0.44, "LDA": -0.45, "HSE06": -0.13, "methods_agree_on_the_sign": "yes"}, "the polar phase's d33 with its plane clamped, in pm/V": {"r²SCAN+rVV10": -1.09, "r²SCAN": -0.73, "PBEsol": -1.6, "LDA": -1.43, "HSE06": -0.53, "methods_agree_on_the_sign": "yes"}, "the tetragonal phase's mean static permittivity": {"r²SCAN+rVV10": 66.9, "r²SCAN": -75.3, "PBEsol": -39.1, "LDA": 6.3, "HSE06": -40.2, "methods_agree_on_the_sign": "no"}, "the monoclinic phase's mean static permittivity": {"r²SCAN+rVV10": 1.0, "r²SCAN": 1.1, "PBEsol": 1.1, "LDA": 1.0, "HSE06": 0.9, "methods_agree_on_the_sign": "yes"}}, "r²SCAN+rVV10_structure_of_the_polar_phase": {"cell_A": [[10.484, 0.0, 0.0], [0.0, 9.999, 0.0], [0.0, 0.0, 10.071]], "fractional_positions": {"V": "0.9753 0.0085 0.9933; 0.7744 0.5088 0.7402", "Hf": "0.9832 0.9902 0.4998; 0.0141 0.7621 0.7548; 0.0180 0.7593 0.2466; 0.9796 0.4883 0.9956; 0.9877 0.4912 0.4999; 0.0127 0.2594 0.7475; 0.0154 0.2572 0.2530; 0.7638 0.9863 0.7506; 0.7689 0.9935 0.2455; 0.7378 0.7575 0.0024; 0.7337 0.7602 0.4983; 0.7682 0.4898 0.2517; 0.7301 0.2604 0.9962; 0.7376 0.2615 0.5065; 0.4860 0.9888 0.0001; 0.4848 0.9914 0.5005; 0.5106 0.7547 0.7465; 0.5178 0.7555 0.2510; 0.4830 0.4882 0.0036; 0.4853 0.4905 0.5022; 0.5156 0.2574 0.7510; 0.5195 0.2569 0.2542; 0.2635 0.9911 0.7538; 0.2681 0.9877 0.2514; 0.2331 0.7567 0.0026; 0.2318 0.7574 0.5020; 0.2636 0.4921 0.7508; 0.2659 0.4877 0.2503; 0.2356 0.2542 0.9970; 0.2354 0.2557 0.5011", "O": "0.8581 0.8444 0.8665; 0.8831 0.8526 0.6208; 0.8656 0.8538 0.3694; 0.8961 0.8658 0.1157; 0.9347 0.5841 0.8115; 0.8148 0.5868 0.5750; 0.9339 0.5895 0.3231; 0.8194 0.5911 0.0754; 0.8527 0.3645 0.8657; 0.8904 0.3528 0.6180; 0.8684 0.3532 0.3724; 0.8849 0.3481 0.1195; 0.9329 0.0872 0.8279; 0.8187 0.0901 0.5766; 0.9334 0.0896 0.3224; 0.8140 0.0842 0.0590; 0.6129 0.8808 0.8744; 0.6328 0.8942 0.6252; 0.6178 0.8942 0.3748; 0.6397 0.8894 0.1254; 0.5641 0.6636 0.5637; 0.6848 0.6573 0.3212; 0.5690 0.6569 0.0687; 0.6002 0.3770 0.8871; 0.6436 0.3995 0.6381; 0.6195 0.3940 0.3823; 0.6348 0.3937 0.1304; 0.6808 0.1515 0.8218; 0.5684 0.1626 0.5689; 0.6874 0.1598 0.3220; 0.5690 0.1537 0.0774; 0.3619 0.8539 0.8756; 0.3824 0.8548 0.6266; 0.3676 0.8516 0.3767; 0.3917 0.8544 0.1253; 0.4331 0.5883 0.8218; 0.3175 0.5899 0.5725; 0.4346 0.5851 0.3188; 0.3146 0.5869 0.0725; 0.3582 0.3562 0.8756; 0.3856 0.3553 0.6265; 0.3675 0.3533 0.3771; 0.3848 0.3499 0.1263; 0.4326 0.0886 0.8229; 0.3177 0.0879 0.5716; 0.4351 0.0884 0.3223; 0.3154 0.0858 0.0690; 0.1049 0.9002 0.8878; 0.1318 0.8940 0.6313; 0.1165 0.8931 0.3797; 0.1479 0.8775 0.1368; 0.1806 0.6617 0.8209; 0.0658 0.6597 0.5730; 0.1828 0.6548 0.3245; 0.0658 0.6520 0.0698; 0.1106 0.3912 0.8745; 0.1361 0.3927 0.6252; 0.1171 0.3918 0.3756; 0.1333 0.3822 0.1237; 0.1835 0.1623 0.8144; 0.0677 0.1574 0.5702; 0.1833 0.1579 0.3184", "N": "0.6905 0.6292 0.8088; 0.0577 0.1296 0.0618"}}, "notes_on_the_results": {"doubts": ["In every method the tetragonal cell has distorted with the cell's own period, and only 50 to 73% of the Hf and Zr that could have eight bonds keep them. That can halve its permittivity.", "The methods disagree widely on the tetragonal phase's mean static permittivity: from 41.1 to 146.5."]}, "run_times": ["one phase's search with PET-MAD, and its r²SCAN+rVV10 relaxations in our DFT code, 6 runs (96 atoms): 789 to 6,494 s each on 8 vCPUs (AMD EPYC, Intel Xeon).", "r²SCAN+rVV10 relaxations and responses to fields and strains, for 3 phases, in our DFT code (96 atoms): 6,231 s on 16 vCPUs (Intel Xeon).", "the phases relaxed again in r²SCAN, in our DFT code, with steps from PET-MAD (96 atoms): 312 s on 8 vCPUs (Intel Xeon).", "r²SCAN relaxations and responses to fields and strains, for 3 phases, in our DFT code (96 atoms): 2,062 s on 16 vCPUs (AMD EPYC 9R45).", "the phases relaxed again in PBEsol, in our DFT code, with steps from PET-MAD (96 atoms): 227 s on 8 vCPUs (Intel Xeon).", "PBEsol relaxations and responses to fields and strains, for 3 phases, in our DFT code (96 atoms): 1,887 s on 16 vCPUs (AMD EPYC).", "the phases relaxed again in LDA, in our DFT code, with steps from PET-MAD (96 atoms): 301 s on 8 vCPUs (Intel Xeon).", "LDA relaxations and responses to fields and strains, for 3 phases, in our DFT code (96 atoms): 2,530 s on 16 vCPUs (AMD EPYC 9755).", "HSE06 relaxations and responses to fields and strains, for 3 phases, in our DFT code (96 atoms): 539 s on one H100."]}